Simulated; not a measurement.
{"formula": "FeOTe", "space_group": "Pmma", "property": "band gap", "method": {"name": "HSE06, without phonons or spin–orbit coupling", "program": "dft", "known_error": "In our tests HSE06 left no gap in two magnets that are measured to have one of about 1 eV or more."}, "notes": ["The calculation keeps the crystal's symmetry, so it could miss a gap that needs orbitals or charges to order, or atoms to pair.", "The remaining notes are on the crystal's structure and ground state.", "Without a U, r²SCAN+rVV10 can turn an insulating oxide or halide with moments into a metal.", "r²SCAN+rVV10 can give a metal moments that are too large, or that the real one lacks, and can choose the wrong order."], "caution": "The crystal's structure or ground state is in some doubt; see the notes after the results.", "values": {"band_gap_eV": 0.0}, "structure": {"cell": {"a": 4.43, "b": 5.801, "c": 3.903}, "sites": [["Fe", "2e", 0.25, 0, 0.2468], ["O", "2e", 0.25, 0, 0.7473], ["Te", "2f", 0.25, 0.5, 0.2502]], "relaxed_in": "r²SCAN+rVV10", "starting_structure": "a calculated one from the Alexandria database"}, "ground_state": {"method": "r²SCAN+rVV10", "program": "dft", "energy_above_hull_meV_per_atom": 216, "band_gap_eV": 0.0, "band_gap_with_spin_orbit_eV": 0.0, "magnetic_order": "antiferromagnetic"}, "notes_on_the_results": {"notes": ["The remaining notes are on the crystal's structure and ground state.", "The crystal's structure is within 0.1 Å of space group Cmmm.", "The crystal's relaxation began in space group P4/mmm with 3 atoms in the primitive cell, and didn't keep that symmetry.", "Another structure of this formula, one from Alexandria in space group Pm, lies 72 meV per atom below the crystal.", "Against the structure on which the magnetic orders were first compared, the lowest one's relaxation strains the crystal by up to 6.8%."]}, "run_times": {"this_property": ["HSE06 single point with band energies, 2 runs (12 atoms, 90 k-points, bands at 13 k-points, spin-polarised): 56 to 71 s each on 16 vCPUs (AMD EPYC).", "PBEsol+U single point, 2 runs (12 atoms, 16 k-points, spin-polarised): 6 to 9 s each on 4 vCPUs (AMD EPYC).", "PBEsol+U search for the lowest filling of the orbitals (12 atoms, 16 k-points, spin-polarised, light settings): 29 s on 4 vCPUs (AMD EPYC).", "Together these used 37 vCPU-minutes."]}}